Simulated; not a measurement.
{"formula": "In3GaO6", "space_group": "R-3", "property": "point defect", "of": {"defect": "In on Ga's site", "site": ["Ga", "3b", 0, 0, 0.5]}, "method": {"name": "HSE06 supercell at one k-point, with the atoms held where r²SCAN left them after a search in PBEsol, and corrected for its size", "program": "VASP 6.6.1, with our DFT code for the band gap and the permittivities, and pydefect 0.10.1 for the correction", "known_error": "This sort of defect wasn't checked systematically, but donors' levels deeper than 0.1 eV were 0.3 eV from measured ones on average, and anion vacancies' 0.5 eV."}, "notes": ["An electron that might trap itself beside it wasn't sought.", "The remaining notes are on the crystal's structure and ground state.", "The gap of an oxide of Zn, Cd, In or tetravalent Sn in r²SCAN is often half the real one."], "caution": "Some of these results are doubtful; see the notes after them.", "structure": {"cell": {"a": 8.94, "c": 10.578}, "sites": [["In", "18f", 0.0426, 0.2667, 0.2067], ["Ga", "3a", 0, 0, 0], ["Ga", "3b", 0, 0, 0.5], ["O", "18f", 0.0241, 0.2036, 0.4026], ["O", "18f", 0.0268, 0.185, 0.883]], "relaxed_in": "r²SCAN", "starting_structure": "a calculated one from the Alexandria database"}, "values": {"stable_charges": null, "transition_levels": null}, "ground_state": {"method": "r²SCAN", "program": "our DFT code", "energy_above_hull_meV_per_atom": 20, "magnetic_order": "none"}, "notes_on_the_results": {"notes": ["Charges from +2 to −2 were calculated, in a supercell of 80 atoms whose images lie 10.6 Å apart. There, at one mean-value k-point, away from Γ, VASP relaxed 15 defect structures with PBEsol, and then, with r²SCAN, the best at each charge that the defect held. A relaxation stops, often at its first step in the second functional, once it is predicted to gain under 4 meV more in the first or 8 meV in the second, and that gain is counted. One that runs out of steps may have up to 50 meV left. The size correction (after Kumagai and Oba) uses a static permittivity of 10.4 to 11.8 by axis. Of two sites it is on the one that is lowest at a charge of 0, by 0.51 eV in PBEsol. Its other charges were started only there, and on another site its levels may differ.", "VASP then ran HSE06 on two of the defect's structures and on the perfect cell, with the atoms held. Those are the states that were stable in r²SCAN or might become so, and the hybrid hasn't tested any other charge. The valence-band top is the perfect cell's highest level, moved by r²SCAN's step from its k-point to the true top, and the gap of 3.0 eV is HSE06's by our DFT code.", "Its levels in HSE06 aren't settled, since the study in r²SCAN, with self-interaction taken out, traps a hole on it, and the hybrid binds it less than that study does, and by under 0.6 eV if at all, on a structure from that study.", "Counting from the valence-band top, the study from r²SCAN's energies, in the same gap, has (+1/0) at 0.39 eV. That study's energy at a charge of +1 isn't plain r²SCAN's, whose self-interaction tends to spread a carrier. The trapped hole's energy is taken from its orbital, as calculated in the same structure without that carrier. Not all of that study's levels are settled.", "These further numbers aren't settled. By HSE06's own states, at +1 and 0, (+1/0) lies 0.16 eV above the valence-band top. The energy of so spread a hole depends on the cell. At its one k-point, the perfect crystal's highest filled level lies 0.01 eV below the valence-band top, and the hole gains up to 0.13 eV by exchange with itself."]}, "run_times": {"this_property": ["Our DFT code, r²SCAN single point (20 atoms, 54 k-points): 14 s on 4 vCPUs (Intel Xeon).", "Our DFT code, HSE06 single point with band energies (20 atoms, 54 k-points, bands at 2 k-points): 84 s on 16 vCPUs (AMD EPYC).", "Our DFT code, r²SCAN single point with band energies (20 atoms, 81 k-points, bands at 4 k-points): 14 s on 4 vCPUs (AMD EPYC).", "Our DFT code, r²SCAN DFPT Γ-point phonons, permittivity and Born charges with their ground state (20 atoms, 54 k-points, further k-points of its own for the field's response): 79 s on 16 vCPUs (AMD EPYC).", "pydefect, finite-size charge corrections, 18 runs: 2 to 5 s each on 4 vCPUs, summing to 44 s.", "Its runs, timed or not, include those on the perfect crystal, and the semilocal search for the defect's structures."]}}